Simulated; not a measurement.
{"formula": "Bi3SbTe2", "space_group": "C2/c", "property": "orbital make-up of the electronic states", "method": {"name": "r²SCAN+rVV10, with Löwdin's projections of the states", "program": "our DFT code", "known_error": "In our tests on 61 crystals, our DFT code and VASP agreed within 0.05 eV on a centre and 1 point on a share nine times in ten, but another choice of orbitals often changes a share by 10 to 60% of itself, and typically moves a centre by 0.1 eV, or by 0.3 for an early metal's d and 0.7 for a metal's p."}, "notes": ["Our DFT code projects the states on free atoms' orbitals, made orthogonal by Löwdin's method, and our own script averages over energy, so counts and shares are approximate.", "A shell's centre is the mean energy of the middle 80% of its filled states, over all its element's atoms, and its marks are the means around their 10% and 90% points. Its count includes its share of the bonds, so a formally empty shell has one too.", "Energies are from the Fermi level, and states are counted down to −17 eV. A shell may have gaps between its marks, so its centre is a mean and needn't be a level. Weight in a distant band can pull a mark far out, and the centre too.", "Densities of states are of both spins, and are converged to about 5%, except beside narrow peaks and in dips. Those at the Fermi level are averaged over about 0.1 eV, so beside a steep edge they take in its tail.", "The rest of the states lies in shells that aren't named, such as most elements' outer s, or in no orbital, as between the atoms.", "These states are calculated without spin–orbit coupling, which would split Bi 6p, Sb 5p and Te 5p."], "values": {"filled_shells": {"Bi 6s": {"electrons_per_atom": 1.9, "centre_eV": -11.2, "lower_mark_eV": -13.1, "upper_mark_eV": -5.8}, "Bi 6p": {"electrons_per_atom": 2.9, "centre_eV": -3.28, "lower_mark_eV": null, "upper_mark_eV": -0.3}, "Sb 5s": {"electrons_per_atom": 1.7, "centre_eV": -9.35, "lower_mark_eV": -12.1, "upper_mark_eV": -5.4}, "Sb 5p": {"electrons_per_atom": 3.4, "centre_eV": -2.94, "lower_mark_eV": null, "upper_mark_eV": -1.3}, "Te 5s": {"electrons_per_atom": 1.9, "centre_eV": -11.67, "lower_mark_eV": -13.3, "upper_mark_eV": -7.7}, "Te 5p": {"electrons_per_atom": 4.2, "centre_eV": -3.33, "lower_mark_eV": -6.2, "upper_mark_eV": -1.6}}, "states_at_the_fermi_level_per_eV_per_atom": 0.64, "mean_states_per_eV_per_atom_in_ranges_from_the_fermi_level": {"−1.5 to 0 eV": 0.38, "−0.3 to 0 eV": 0.6, "0 to 0.3 eV": 0.66, "0 to 1.5 eV": 0.57}, "shares_at_the_fermi_level_percent": {"Bi 6p": 74, "Te 5p": 11, "Sb 5p": 4, "Te 5s": 4, "Sb 5s": 3, "Bi 6s": 1, "the rest": 3}, "states_at_the_fermi_level_per_eV_per_atom_of_its_element": {"Bi 6s": 0.014, "Bi 6p": 0.96, "Sb 5s": 0.11, "Sb 5p": 0.16, "Te 5s": 0.077, "Te 5p": 0.21}}, "structure": {"cell": {"a": 7.923, "b": 12.921, "c": 8.004, "beta": 107.28}, "sites": [["Bi", "4c", 0.25, 0.25, 0], ["Bi", "8f", 0.2367, 0.0788, 0.4951], ["Sb", "4e", 0, 0.916, 0.25], ["Te", "4e", 0, 0.2476, 0.25], ["Te", "4e", 0, 0.5838, 0.25]], "relaxed_in": "r²SCAN+rVV10", "starting_structure": "a calculated one from the Alexandria database"}, "ground_state": {"method": "r²SCAN+rVV10", "program": "our DFT code", "energy_above_hull_meV_per_atom": 105, "magnetic_order": "none"}, "notes_on_the_results": {"notes": ["Part of Bi 6p lies far down, among the s bands, which pull its lower mark down to −8.2 eV, so that isn't given as a value.", "Part of Sb 5p lies far down, among the s bands, which pull its lower mark down to −7.8 eV, so that isn't given as a value.", "Within 1.5 eV of the Fermi level the density of states, per eV and atom and averaged over about 0.1 eV, is highest (0.68) at +0.05 eV. Within 1.5 eV of the Fermi level it is lowest (0.053) at −0.85 eV."]}, "run_times": {"this_property": ["Our DFT code, r²SCAN+rVV10 single point with density of states (12 atoms, 180 k-points, 900-point k-mesh for the density of states): 72 s on 16 vCPUs (AMD EPYC)."]}}